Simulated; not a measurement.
{"formula": "LaAlO3", "space_group": "Pm-3m", "property": "a calculation that gave no result", "of": {"calculation": "a search for hops corrected in HSE06", "settings": {"ion": "La", "by": "interstitial", "directions": 1}}, "method": {"name": "a search for hops corrected in HSE06, for the crystal as relaxed in r²SCAN", "program": "dft"}, "notes": ["The remaining notes are on the crystal's structure and ground state.", "A measured crystal that otherwise matches it is reported with a distortion to a lower symmetry, which the calculated one lacks.", "The gap in r²SCAN is typically 20 to 30% too narrow, by our tests."], "structure": {"cell": {"a": 3.787}, "sites": [["La", "1a", 0, 0, 0], ["Al", "1b", 0.5, 0.5, 0.5], ["O", "3c", 0, 0.5, 0.5]], "relaxed_in": "r²SCAN", "starting_structure": "a calculated one from the Materials Project"}, "ground_state": {"method": "r²SCAN", "program": "dft", "energy_above_hull_meV_per_atom": 0, "magnetic_order": "none"}, "notes_on_the_results": {"notes": ["No barrier is given for interstitial La, since HSE06's saddle wasn't reached in 10 steps. The search ran in the learned potential PET-MAD, in a supercell of 80 atoms that repeats every 10.7 Å, with the crystal's lattice held. The interstitial is made by adding La³⁺, against a uniform background charge. A real interstitial may take a lower charge than that. The lattice is r²SCAN's, and HSE06's own could give another barrier. r²SCAN by the DFT code ran first, and put the saddle that seems to limit the path at 1.09 eV, with no correction for the cell's size. That isn't HSE06's value. In PET-MAD the perfect supercell is slightly unstable: relaxed from small random shifts, its atoms end up to 0.13 Å from their sites, and its energy falls by 0.9 meV per atom, or 0.07 eV in all. The hops are those of the distorted supercell, with one of each kind standing for the rest. As the potential relaxes it in this supercell, without DFT, the interstitial is a pair of La atoms 2.49 Å apart that share one La site. Energies are counted from the interstitial's lowest form, and the potential's values, in the same supercell, are in brackets. Those, and the lengths of the hops, come from structures that the potential relaxed and DFT didn't. The hop calculated in HSE06 is one in which 3 atoms move together, by 1.30, 1.25 and 1.24 Å, with its saddle at 2.16 eV (0.85). DFT's steps broke off before they had settled the saddle at 2.16 eV, so that energy is only the last step's, and is no result. The potential's own energies, on structures that it relaxed and DFT didn't, give 0.85 eV in this supercell. Taken as they stand, DFT's give a path along ⟨100⟩ at 2.16 eV. That figure comes from a run that broke down, so it is no result. In the supercell the potential has 0.85 eV for the saddle that limits its own easiest path, and on the same structures, with no atom moved, a second potential, PET-OMat, has 0.68 eV."]}, "run_times": {"this_calculation": ["HSE06 single point, 14 runs: from 5 s (5 atoms, 54 k-points) to 53 s (81 atoms, 1 k-point, charged cell) on 16 vCPUs (AMD EPYC), summing to 7.8 min.", "r²SCAN single point, 8 runs: from 4 s (5 atoms, 54 k-points) to 23 s (81 atoms, 1 k-point, charged cell) on 4 vCPUs (AMD EPYC), summing to 2.3 min.", "The learned potential PET-MAD, relaxations and nudged elastic bands for an interstitial's hops (81 atoms, at least 2 paths, minima and saddles relaxed again with 321 atoms): 5.2 min on 16 vCPUs (Intel Xeon).", "The learned potential PET-MAD, finite-difference Hessian to precondition DFT's steps, 2 runs (81 atoms): 2.3 to 2.4 min each on 4 vCPUs (AMD EPYC).", "Together these used 3.9 vCPU-hours."]}}